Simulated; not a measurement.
{"material": "amorphous SiO₂/largely crystalline HfO₂ with an oxide layer of 50% Dy and 50% P", "family": "dipole layers between amorphous silica and largely crystalline hafnia", "design": {"dopant": "Dy", "codopant": "P", "share": 50}, "added_cations_1e14_per_cm2": {"Dy": 3.63, "P": 3.63}, "method": "Learned potentials made this structure. NEP89 quenched the two films, and PET-MAD relaxed them, and then, with every mass set to 25 u, melted the middle of the stack at 5000 K, held it at 3200 K for 4.5 ps, cooled it to 1400 K in 9 ps and then to 100 K, and relaxed it. r²SCAN in our DFT code at 500 eV (PAW, Γ point, dipole correction) then relaxed it for up to 12 steps, towards 0.12 eV/Å. Atoms tagged 0 stayed where the potentials put them, and those tagged 2 moved as one body. The undoped stacks' and crystalline oxides' values were calculated beforehand in our DFT code, with the same PAW files. A threshold shift is the vacuum step of a blank, which is the same stack with a layer of HfO₂, less this stack's. The learned potential is poor for open 4f shells, so it melted Y in place of Dy, and only the DFT relaxation tells the two apart. There Dy is trivalent, with its 4f electrons held in the core, so their levels are left out of the gap. In trials with P alone, no chain of bonds joined the silica to the hafnia in 3 of 16 cells. The shift of such a cell is that of two separate faces with the oxide between them, and not of a bonded gate stack.", "check_against_measurements": "This method missed its check: for six elements, differences between mean shifts were 0.32 V off, where 0.25 was allowed and predicting no change gives 0.44. That supports a large change's direction, and not its size. The other quantities are unchecked. Measured with Dy alone, in other stacks: about −0.25 V from a 1 nm cap, of which an unknown share reached the interface (Van Elshocht et al., Journal of Vacuum Science and Technology B 27, 209, 2009). No measured shift was compared for P.", "limits": "There is no silicon channel, gate metal or fixed charge, and the layer was put at the interface by hand. The potentials have no explicit long-range electrostatics. PET-MAD's energies favour large dipoles more than r²SCAN's do, so it probably exaggerates differences between layers. The slab's free faces can set its gap. The melt's height is fixed by an assumed volume for each oxide, which the added thickness mostly repeats.", "note": "This is one small glass. Its step scatters from glass to glass by 0.6 to 1.2 V, depending on the layer, so only the mean of many is a prediction. A state's shares are as our DFT code divides it among the atoms, and another division would give other shares.", "caution": "Some of these results are doubtful; see the notes after them.", "zero_of_the_shifts": "The blank only adds HfO₂ to HfO₂, which should shift nothing, yet its vacuum step lies 0.26 ± 0.05 V from that of the stack with no layer, for an unknown cause. So the zero of these shifts is unsure by about that much, and those from the blank were mostly more negative than the measured ones. This layer's mean shift is negative from the blank and positive from the stack with no layer, so the calculation doesn't show which way it moves a threshold.", "threshold_shift_of_all_cells_V": {"mean": -0.204, "standard_error": 0.08, "cells": 128, "mean_from_the_stack_with_no_layer": 0.061}, "r2SCAN": {"vacuum_step_hafnia_less_silica_eV": -1.452, "slab_gap_eV": 4.02, "highest_filled_state_shares": {"O": 0.95, "Si": 0.04, "Hf": 0.0, "Dy": 0.01, "P": 0.0}, "lowest_empty_state_shares": {"O": 0.4, "Si": 0.0, "Hf": 0.6, "Dy": 0.0, "P": 0.0}, "threshold_shift_V": -0.402, "largest_force_left_eV_per_angstrom": 1.368, "dopants": {"Dy": {"effective_coordination_number": 5.27, "oxygen_bond_angstrom": 2.262, "share_of_its_oxygens_on_Si": 0.4, "share_of_its_oxygens_on_Hf": 0.4}, "P": {"effective_coordination_number": 3.93, "oxygen_bond_angstrom": 1.543, "share_of_its_oxygens_on_Si": 0.12, "share_of_its_oxygens_on_Hf": 0.5}}, "Si_O_Si_bridges": 44, "oxygens_on_one_Si": 8, "O_O_bonds": 0}, "structure_from_the_learned_potentials": {"cell_angstrom": [10.5, 10.5, 30.0], "elements": "O O O O O O O O O O Si O O Si O Si O Si Si Si O O Si O Si Si O O O O O O O O O Si Si Si Si O O O O Si Si Si Si O O O O O O Si O Si Si Si O Si Si O O O Si O O O O O O O Hf O O Hf O O O Hf Hf O Hf O Hf Hf Hf Hf O Hf O O Hf O O O Hf Hf Hf O O O O O O O O O O O O Hf Hf O Hf Hf O O O Hf O O Hf O O O O O Hf O O O O O O Hf O O Hf O O O O Hf Dy O O O Dy O O O O Dy P O P P O O O O Dy O P O O O", "tags": "000000101001100110010111001110000001011111110011010100101011101010111111111211222211112211212122112222211112221211221211111121212122122122112222111111111111111111111111", "positions_angstrom": [[5.554, 1.892, 6.367], [6.562, 4.452, 5.858], [10.26, 9.547, 7.804], [0.335, 1.472, 8.923], [4.855, 10.169, 7.731], [3.696, 0.195, 5.39], [9.11, 4.968, 11.96], [0.95, 10.071, 5.477], [0.439, 9.133, 14.76], [6.982, 8.707, 7.832], [5.445, 3.518, 6.661], [2.973, 10.171, 14.508], [2.381, 0.138, 12.058], [2.313, 3.588, 6.294], [0.058, 5.784, 8.07], [3.449, 7.451, 9.792], [2.284, 8.064, 13.232], [0.138, 5.9, 6.455], [1.889, 1.726, 8.526], [3.542, 0.244, 13.149], [4.656, 7.613, 8.636], [2.17, 6.474, 9.48], [2.047, 8.83, 14.684], [8.149, 3.823, 9.734], [2.177, 0.62, 5.851], [10.296, 10.442, 9.133], [4.292, 6.429, 13.761], [9.695, 10.219, 12.705], [9.327, 2.241, 11.517], [8.821, 9.131, 5.774], [3.919, 3.954, 6.203], [5.776, 3.847, 8.251], [0.394, 7.495, 6.105], [2.238, 0.575, 7.459], [6.264, 9.827, 5.591], [5.21, 2.524, 12.627], [7.304, 8.705, 6.219], [2.311, 10.3, 10.5], [0.616, 5.818, 9.585], [9.907, 7.482, 13.045], [8.958, 0.07, 10.031], [6.134, 5.471, 10.191], [3.174, 9.037, 10.018], [3.055, 6.755, 12.711], [7.601, 5.665, 6.301], [6.919, 4.729, 9.055], [8.901, 0.627, 11.576], [3.837, 1.867, 13.354], [7.612, 5.646, 7.923], [3.95, 6.992, 11.31], [9.173, 5.46, 5.854], [7.391, 0.26, 12.02], [2.057, 3.175, 7.842], [10.387, 9.056, 6.261], [0.836, 9.787, 10.169], [5.102, 0.3, 6.247], [5.929, 0.074, 11.402], [5.566, 8.991, 8.597], [0.301, 4.285, 10.161], [9.681, 8.932, 13.735], [9.354, 3.783, 10.836], [7.103, 7.134, 5.764], [4.902, 10.038, 12.572], [1.957, 2.213, 5.428], [9.226, 6.634, 11.802], [1.336, 4.87, 5.944], [5.855, 9.655, 10.082], [7.755, 7.228, 11.728], [2.158, 5.437, 12.626], [10.238, 6.823, 10.513], [2.744, 1.231, 9.814], [5.499, 1.671, 11.294], [5.691, 3.652, 17.867], [7.055, 4.816, 13.868], [8.448, 7.089, 20.89], [1.418, 7.276, 23.077], [8.343, 8.275, 17.036], [2.062, 4.519, 20.175], [8.418, 5.91, 24.553], [10.168, 4.611, 24.182], [4.921, 2.027, 23.08], [4.921, 5.908, 24.549], [10.048, 5.767, 20.485], [6.772, 2.164, 18.948], [1.271, 3.013, 19.19], [8.38, 8.508, 19.212], [6.666, 9.86, 24.179], [6.671, 4.614, 24.18], [6.69, 7.192, 18.981], [6.646, 0.642, 20.468], [6.667, 8.387, 22.787], [5.205, 4.428, 19.884], [1.418, 2.025, 23.081], [1.157, 7.091, 20.728], [1.417, 8.716, 24.602], [8.416, 0.658, 24.557], [5.128, 8.553, 19.326], [10.335, 0.27, 20.442], [10.166, 9.862, 24.18], [3.169, 3.137, 22.796], [10.169, 3.137, 22.794], [8.415, 8.717, 24.599], [4.922, 3.467, 24.606], [8.504, 9.858, 20.705], [1.726, 9.742, 20.22], [4.926, 6.904, 20.78], [7.424, 4.67, 18.504], [4.915, 0.658, 24.552], [10.168, 8.387, 22.79], [3.168, 8.388, 22.79], [2.391, 0.816, 16.819], [8.418, 7.275, 23.075], [3.57, 5.689, 19.591], [8.222, 8.878, 14.62], [4.917, 7.276, 23.075], [3.17, 4.611, 24.182], [1.433, 1.742, 20.932], [1.419, 5.906, 24.55], [8.353, 1.806, 21.004], [6.7, 5.708, 20.432], [10.132, 4.3, 19.06], [3.347, 7.718, 18.878], [1.261, 8.058, 19.012], [4.67, 2.014, 17.13], [8.419, 3.468, 24.607], [5.98, 8.721, 15.99], [10.166, 5.858, 22.594], [4.952, 1.729, 20.98], [8.418, 2.025, 23.082], [4.926, 9.702, 20.873], [1.418, 3.465, 24.61], [3.161, 0.609, 22.595], [8.363, 4.522, 20.892], [3.168, 5.86, 22.596], [10.164, 0.609, 22.597], [3.313, 0.562, 20.545], [4.918, 8.716, 24.603], [6.666, 0.61, 22.596], [8.506, 3.075, 19.481], [10.218, 9.402, 18.864], [1.415, 0.657, 24.554], [6.67, 5.859, 22.592], [6.671, 3.138, 22.793], [3.167, 9.863, 24.18], [4.393, 6.774, 15.948], [3.055, 1.972, 18.965], [7.134, 3.623, 16.147], [6.275, 2.478, 13.93], [8.651, 5.854, 17.076], [9.824, 6.914, 18.772], [7.231, 6.682, 15.593], [4.456, 5.326, 17.743], [1.658, 3.704, 17.301], [3.138, 4.113, 13.942], [1.458, 5.151, 16.797], [2.659, 8.049, 15.932], [7.396, 8.213, 15.798], [3.54, 1.121, 17.676], [2.488, 5.334, 15.669], [4.987, 4.235, 15.282], [0.054, 5.355, 16.24], [6.738, 9.77, 18.932], [6.074, 6.004, 12.177], [10.092, 1.75, 19.064], [6.413, 3.827, 14.782], [4.094, 10.408, 18.525], [4.769, 4.027, 12.41], [1.758, 6.125, 17.966]]}, "structure_after_r2SCAN": {"cell_angstrom": [10.5, 10.5, 30.0], "elements": "O O O O O O O O O O Si O O Si O Si O Si Si Si O O Si O Si Si O O O O O O O O O Si Si Si Si O O O O Si Si Si Si O O O O O O Si O Si Si Si O Si Si O O O Si O O O O O O O Hf O O Hf O O O Hf Hf O Hf O Hf Hf Hf Hf O Hf O O Hf O O O Hf Hf Hf O O O O O O O O O O O O Hf Hf O Hf Hf O O O Hf O O Hf O O O O O Hf O O O O O O Hf O O Hf O O O O Hf Dy O O O Dy O O O O Dy P O P P O O O O Dy O P O O O", "tags": "000000101001100110010111001110000001011111110011010100101011101010111111111211222211112211212122112222211112221211221211111121212122122122112222111111111111111111111111", "positions_angstrom": [[5.554, 1.892, 6.367], [6.562, 4.452, 5.858], [10.26, 9.547, 7.804], [0.335, 1.472, 8.923], [4.855, 10.169, 7.731], [3.696, 0.195, 5.39], [9.217, 5.072, 11.941], [0.95, 10.071, 5.477], [0.511, 9.321, 14.671], [6.982, 8.707, 7.832], [5.445, 3.518, 6.661], [3.168, 10.087, 14.526], [2.473, -0.003, 12.075], [2.313, 3.588, 6.294], [0.058, 5.784, 8.07], [3.447, 7.475, 9.764], [2.277, 7.968, 13.405], [0.138, 5.9, 6.455], [1.889, 1.726, 8.526], [3.672, 0.16, 13.125], [4.656, 7.613, 8.636], [2.214, 6.454, 9.432], [2.079, 8.883, 14.732], [8.157, 3.876, 9.764], [2.177, 0.62, 5.851], [10.296, 10.442, 9.133], [4.557, 6.776, 13.687], [9.805, 10.374, 12.617], [9.36, 2.33, 11.502], [8.821, 9.131, 5.774], [3.919, 3.954, 6.203], [5.776, 3.847, 8.251], [0.394, 7.495, 6.105], [2.238, 0.575, 7.459], [6.264, 9.827, 5.591], [5.264, 2.508, 12.462], [7.304, 8.705, 6.219], [2.313, 10.294, 10.496], [0.666, 5.84, 9.561], [9.943, 7.623, 12.994], [8.945, 0.134, 9.994], [6.105, 5.519, 10.137], [3.143, 9.066, 9.898], [3.202, 6.815, 12.77], [7.601, 5.665, 6.301], [6.919, 4.729, 9.055], [8.931, 0.729, 11.519], [3.967, 1.78, 13.27], [7.612, 5.646, 7.923], [3.947, 7.117, 11.295], [9.173, 5.46, 5.854], [7.449, 0.303, 12.0], [2.057, 3.175, 7.842], [10.387, 9.056, 6.261], [0.814, 9.814, 10.208], [5.102, 0.3, 6.247], [6.007, 0.048, 11.36], [5.566, 8.991, 8.597], [0.345, 4.317, 10.149], [9.767, 9.1, 13.63], [9.392, 3.867, 10.83], [7.103, 7.134, 5.764], [5.028, 9.975, 12.546], [1.957, 2.213, 5.428], [9.298, 6.73, 11.751], [1.336, 4.87, 5.944], [5.912, 9.594, 10.079], [7.834, 7.321, 11.602], [2.388, 5.459, 12.61], [10.335, 6.888, 10.486], [2.712, 1.247, 9.847], [5.52, 1.608, 11.156], [6.219, 3.466, 17.696], [7.132, 4.863, 13.566], [9.326, 7.021, 20.378], [2.311, 7.234, 22.503], [8.926, 8.201, 16.594], [2.716, 4.375, 19.696], [9.31, 5.868, 23.979], [11.061, 4.569, 23.608], [5.813, 1.985, 22.506], [5.813, 5.866, 23.975], [11.005, 5.679, 19.872], [7.55, 2.032, 18.469], [2.106, 2.889, 18.51], [9.236, 8.419, 18.767], [7.559, 9.818, 23.605], [7.564, 4.572, 23.606], [7.55, 7.055, 18.436], [7.512, 0.538, 19.939], [7.559, 8.345, 22.213], [5.912, 4.411, 19.668], [2.31, 1.983, 22.507], [2.152, 6.987, 20.091], [2.31, 8.674, 24.028], [9.309, 0.616, 23.982], [5.986, 8.479, 18.636], [11.207, 0.211, 19.863], [11.059, 9.82, 23.606], [4.062, 3.095, 22.221], [11.061, 3.095, 22.22], [9.308, 8.675, 24.025], [5.814, 3.425, 24.032], [9.384, 9.797, 20.22], [2.576, 9.701, 19.58], [5.797, 6.951, 20.262], [8.028, 4.514, 18.096], [5.807, 0.616, 23.978], [11.061, 8.345, 22.216], [4.061, 8.346, 22.216], [2.913, 1.116, 16.687], [9.31, 7.233, 22.5], [4.252, 5.677, 19.422], [8.266, 9.133, 14.449], [5.81, 7.234, 22.501], [4.062, 4.569, 23.608], [2.319, 1.67, 20.299], [2.312, 5.864, 23.976], [9.241, 1.745, 20.441], [7.536, 5.626, 19.929], [10.961, 4.161, 18.5], [4.204, 7.587, 18.22], [2.074, 8.067, 18.274], [5.466, 1.879, 16.438], [9.312, 3.426, 24.032], [6.358, 8.664, 16.25], [11.058, 5.816, 22.02], [5.831, 1.666, 20.45], [9.311, 1.983, 22.507], [5.745, 9.664, 20.198], [2.31, 3.423, 24.035], [4.053, 0.567, 22.021], [9.251, 4.47, 20.315], [4.061, 5.818, 22.021], [11.056, 0.567, 22.022], [4.186, 0.534, 19.977], [5.81, 8.674, 24.029], [7.558, 0.568, 22.021], [9.322, 3.004, 18.932], [10.998, 9.349, 18.295], [2.308, 0.615, 23.98], [7.562, 5.817, 22.018], [7.564, 3.096, 22.218], [4.059, 9.821, 23.606], [4.572, 6.711, 15.934], [4.224, 2.234, 18.483], [7.291, 3.762, 15.815], [6.41, 2.519, 13.68], [8.966, 5.878, 16.632], [10.544, 6.833, 18.226], [7.514, 6.795, 15.203], [4.976, 5.136, 17.521], [2.239, 3.683, 16.571], [3.169, 3.946, 13.815], [1.858, 5.173, 16.382], [2.54, 8.214, 16.145], [7.713, 8.264, 15.62], [4.332, 1.199, 17.195], [2.749, 5.61, 15.214], [5.068, 4.286, 14.952], [0.416, 5.306, 15.933], [7.624, 9.686, 18.435], [6.124, 6.155, 12.092], [10.93, 1.66, 18.479], [6.492, 3.89, 14.494], [4.798, 10.414, 17.941], [4.753, 3.985, 12.262], [2.34, 5.995, 17.586]]}, "notes_on_the_results": {"known_limit": "Where our DFT code holds a lanthanide's 4f shell in the core, it uses pslibrary's PAW files with an added f projector. That projector was set by agreement with VASP, so a repeat in VASP isn't wholly independent. "}, "run_times": ["melt and quench of 2 cells with the learned potential PET-MAD, 64 runs (168 atoms): 2,572 to 6,268 s each on 4 vCPUs (AMD EPYC, Intel Xeon).", "r²SCAN relaxation in our DFT code, 128 runs (168 atoms): 143 to 1,090 s each on 16 vCPUs (AMD EPYC, Intel Xeon).", "HSE06 single point in our DFT code, 4 runs (168 atoms): 658 to 1,428 s each on 16 vCPUs (AMD EPYC, Intel Xeon)."]}